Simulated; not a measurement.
{"formula": "BaGd2O4", "space_group": "Fd-3m", "property": "surface energy and band edges", "of": {"face": "(3 1 1)", "terminations": ["2 O, with O at 0.12 Å beneath it as cut", "Gd, with 2 O at 0.58 Å beneath it as cut"]}, "method": {"name": "r²SCAN on a slab", "program": "dft"}, "notes": ["The cut breaks 10.7 Gd–O (2.34 Å) and 2.4 Ba–O (2.53 Å) bonds per nm², for the two new faces together.", "The slab's two sides differ, so its energy and stress are their means, and any pair of numbers is in the order of the terminations.", "The slab is bare and stoichiometric. A learned potential (PET-OMat, with Tb for Gd) chose its cut.", "The remaining notes are on the crystal's structure and ground state.", "The gap in r²SCAN is typically 20 to 30% too narrow, by our tests.", "r²SCAN can choose the wrong magnetic order, or give one to a crystal that really has none."], "caution": "Some of these results are doubtful; see the notes after them.", "values": {"mean_surface_energy_J_per_m2": null, "ionisation_energy_eV": null, "electron_affinity_eV": null}, "structure": {"origin_choice": 2, "cell": {"a": 10.088}, "sites": [["Ba", "8a", 0.125, 0.125, 0.125], ["Gd", "16d", 0.5, 0.5, 0.5], ["O", "32e", 0.2698, 0.2698, 0.2698]], "relaxed_in": "r²SCAN", "starting_structure": "a calculated one from the Open Quantum Materials Database", "slab": {"atoms": 84, "thickness_A": 18.2, "surface_cell": {"a": 7.13, "b": 12.36, "gamma": 106.8}}}, "ground_state": {"method": "r²SCAN", "program": "dft", "energy_above_hull_meV_per_atom": 28, "magnetic_order": "antiferromagnetic"}, "notes_on_the_results": {"notes": ["As cut, the slab has an electric field inside, from a polar cut or from charge that passes between its sides, and it wasn't relaxed. Another termination of this face needn't have one. Such a field tilts a slab's levels, and makes its energy depend on its thickness. So its figures are unreliable, and none is given as a value.", "The remaining notes are on the crystal's structure and ground state.", "The crystal lies 28 meV per atom above another structure of this formula, one from the Materials Project in space group Pnma."], "on_the_method": {"known_error": "None applies, since it gives no value."}}, "run_times": {"this_property": ["The learned potential PET-OMat, first guess at the structure, which DFT may not use (14 atoms): 9 s on 4 vCPUs (AMD EPYC).", "The learned potential PET-OMat, screening and relaxations of candidate slabs, 4 runs (at most 96 atoms): from 45 s (1 face) to 3.5 min (7 faces) on 16 vCPUs, summing to 9.3 min.", "r²SCAN single point, 23 runs (spin-polarised): from 18 s (28 atoms, 28 k-points) to 18 min (70 atoms, 48 k-points, cell with vacuum) on 16 vCPUs, summing to 66 min.", "r²SCAN single point, 3 runs (14 atoms, spin-polarised): from 25 s (42 k-points) to 39 s (72 k-points) on 4 vCPUs (AMD EPYC), summing to 92 s.", "r²SCAN single point, 2 runs (84 atoms, spin-polarised, cell with vacuum): 11 min (40 k-points) and 13 min (64 k-points) on 32 vCPUs (AMD EPYC).", "r²SCAN relaxation in a fixed cell, 6 runs (spin-polarised, cell with vacuum): from 1.8 min (56 atoms, 6 k-points, 8 steps) to 7.2 min (84 atoms, 6 k-points, 11 steps) on 16 vCPUs (AMD EPYC), summing to 25 min.", "r²SCAN single point with band energies, 3 runs (spin-polarised, cell with vacuum): from 3.9 min (84 atoms, 12 k-points, bands at 14 k-points) to 11 min (112 atoms, 6 k-points, bands at 17 k-points) on 16 vCPUs (AMD EPYC), summing to 25 min.", "r²SCAN single point with band energies (14 atoms, 3×3×3 k-mesh, bands at 1 k-point, spin-polarised): 14 s on 4 vCPUs (AMD EPYC).", "HSE06 single point with band energies (14 atoms, 3×3×3 k-mesh, bands at 2 k-points, spin-polarised): 29 s on 16 vCPUs (AMD EPYC).", "HSE06 single point, 3 runs (spin-polarised, cell with vacuum): from 4.5 min (84 atoms, 2 k-points) to 6.7 min (56 atoms, 6 k-points) on 16 vCPUs (AMD EPYC), summing to 17 min.", "Together these used 51 vCPU-hours.", "These runs were for 7 cuts of its faces together."]}}